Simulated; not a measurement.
{"formula": "RbPbIO6", "space_group": "P6_322", "property": "second-order optical susceptibility", "method": {"name": "the symmetry of the structure as r²SCAN relaxed it, within 0.03 Å", "program": "dft", "known_error": "It is exact for that structure, but the relaxation can lose a weak distortion, and can't find one that the starting structure's symmetry forbids."}, "notes": ["It is zero at low frequency, since the point group allows only d₁₄ = −d₂₅, which Kleinman's symmetry forbids there. At higher frequencies d₁₄ needn't be zero.", "The values leave out spin–orbit coupling.", "The remaining notes are on the crystal's structure and ground state.", "The gap in r²SCAN is typically 20 to 30% too narrow, by our tests."], "structure": {"cell": {"a": 5.469, "c": 12.496}, "sites": [["Rb", "2a", 0, 0, 0], ["Pb", "2c", "1/3", "2/3", 0.25], ["I", "2d", "1/3", "2/3", 0.75], ["O", "12i", 0.039, 0.3994, 0.8387]], "relaxed_in": "r²SCAN", "starting_structure": "a calculated one from the Materials Project"}, "values": {"powder_d_pm_per_V": 0.0, "largest_d_with_pump_and_harmonic_polarised_alike_pm_per_V": 0.0}, "ground_state": {"method": "r²SCAN", "program": "dft", "energy_above_hull_meV_per_atom": 33, "magnetic_order": "none"}}